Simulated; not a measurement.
{"title": "CH₂F₂ breaking its C–F bond, on bare InP(110)", "sort": "an etchant's dissociation", "process": "chemical etching, by neutral molecules or atoms in a vacuum, with no ions, light or solvent", "equation": "the surface + CH₂F₂(g) → CH₂F (on 1 P) + F (on 1 In)", "notation": "A star marks an atom that is bound to the rest of the solid, a dot a dangling bond, and (g) one molecule or atom in the gas.", "surface": "bare InP(110).", "molecules": ["CH₂F₂, difluoromethane"], "series": [{"series": "A molecule breaks one of its bonds on a bare surface (the surface: bare InP(110))", "what_changes": "the etchant", "here": "CH₂F₂"}, {"series": "A molecule breaks one of its bonds on a bare surface (the etchant: CH₂F₂)", "what_changes": "the surface and its site", "here": "bare InP(110)"}], "method": {"slab": "The slab was cut from the bulk crystal, with 5 atomic layers and a bare, relaxed back. The lowest 2 are held. For this record DFT relaxed all but the 24 held atoms of the slab's 60 (In₃₀P₃₀), in a periodic cell of 12.49 by 11.77 Å at 90° (1.47 nm²) that is 25 Å high.", "dft": "Plane-wave PAW DFT, with a cutoff of 570 eV (around which the plane waves fade out), a 2×2 mesh of k-points shifted from Γ by 0.5 and 0.5 of a step, Gaussian smearing of 0.01 eV and a dipole correction. Each gas is one molecule in a box, at the same cutoff. Structures were converged on r²SCAN+rVV10's own forces, to 0.03 eV/Å unless a doubt says otherwise, by our optimiser, in which a learned potential only chooses the next point. Each energy is then a single point with a search for lower electronic states, magnetic ones included. The values in HSE06-D3(BJ), rev-vdW-DF2, RPBE and ωB97M-V are such single points on r²SCAN+rVV10's structures, and not those methods' own minima or saddles. RPBE has no dispersion term, so can put a state that dispersion binds, as it does a large adsorbed molecule, far too high.", "search": "Paths were searched with the potential PET-MAD (PET-MAD-S 1.6, learned from r²SCAN without spin), with D3(BJ) added. From 4 choices of reacting atoms it relaxed 107 poses with the bonds half made, tried to climb from 16 of them to saddles, and drove the bonds from 10 other starts, and found 26 paths, repeats included. The choices were of these sorts: with only F drawn to In; with F drawn to In and C to P; with F drawn to In and C to In. 5 of the lowest paths were then tried in DFT. The record gives one that runs downhill from the gas if there is one, and otherwise the lowest, preferring those without side reactions. Each saddle has a negative curvature in DFT, and was followed down on both sides. A lower path, or another reaction altogether, may exist. Any barrier between the gas and the path's start wasn't searched for in DFT. Beside those counts, a second search from 40 new starts, with another learned potential, offered DFT two further paths. The lowest product was sought from poses of the whole gas, and then by 442 relaxations in another learned potential, with the fragments set down at random sites or as in like cases' products. DFT relaxed 4 of the forms that those searches gave. The times that are listed leave out those searches' runs on the potentials.", "zero_point_terms": "They are harmonic, from the vibrations of 13 atoms at and around the reacting bonds, with all the others held.", "warnings": "The optimiser's points go through the program's interface for dynamics, which can warn of a trajectory's energy whenever the search jumps to an unrelated structure. A real change of electronic state at a given structure shows against its single point, and is then listed as a doubt."}, "known_errors": ["This sort of step hasn't been checked against measurements. Where 17 saddles from the same search were set against experiments, mostly for small molecules on silicon and metals, r²SCAN+rVV10's energy from the gas was off by 0.38 eV on average (70% of their mean size), and too low in 16.", "In a random 44 steps with a whole barrier, a harder search from another seed moved that by a mean 0.04 eV (3%), and lowered no highest saddle by over 0.05 eV, but in two it found only a barrier 0.3 or 0.5 eV (5 or 48%) higher. Of eight with a partial or stray path, it lowered one by 1.05 eV (75% of those barriers' mean). Of 11 with no barrier, it gave a saddle in one. ", "Energies are electronic ones, extrapolated to no smearing, with no zero-point, thermal or entropy terms and no spin–orbit coupling. They hold for this slab and coverage, and the slab's size wasn't varied for this case.", "The usual search tries only some starts, at nearby pairs of sites, so for a dissociation it can miss a much easier route, such as an attack from another side or by a farther atom."], "reacting_bonds": {"mechanism_searched": "One C–F bond parts. The halves were drawn towards open atoms of the surface, but are free to end anywhere, or to part further.", "site_and_mechanism": "with F drawn to In and C to P", "bonds_to_break": ["F64–C61"], "pairs_that_the_search_drew_together": ["In49–F64", "P56–C61"]}, "outcome": "One saddle was found on the path. The lowest product found with no other bond of the gas parted is another form of CH₂F (on 1 P) + F (on 1 In).", "values": [{"quantity": "barrier", "definition": "The energy of the saddle less that of the path's start.", "eV": {"r²SCAN+rVV10": 0.86, "HSE06-D3(BJ)": 1.07, "rev-vdW-DF2": 0.85, "RPBE": 1.07, "ωB97M-V": 1.14}, "agreement": "The slab's 4 methods with dispersion span 0.29 eV, or 34% of r²SCAN+rVV10's value.", "zero_point_term_to_add_eV": {"r²SCAN+rVV10": -0.05}}, {"quantity": "saddle's energy from the gas", "definition": "The energy of the saddle less that of the reactants apart. It's negative where the saddle lies below the gas's level.", "eV": {"r²SCAN+rVV10": 0.45, "HSE06-D3(BJ)": 0.71, "rev-vdW-DF2": 0.55, "RPBE": 1.12, "ωB97M-V": 0.71}, "agreement": "The slab's 4 methods with dispersion agree on the sign, and span 0.26 eV, or 58% of r²SCAN+rVV10's value. RPBE, without dispersion, has the same sign as r²SCAN+rVV10.", "zero_point_term_to_add_eV": {"r²SCAN+rVV10": -0.03}}, {"quantity": "reverse barrier", "definition": "The energy of the saddle less that of the path's end.", "eV": {"r²SCAN+rVV10": 1.55, "HSE06-D3(BJ)": 1.73, "rev-vdW-DF2": 1.54, "RPBE": 1.68, "ωB97M-V": 1.78}, "agreement": "The slab's 4 methods with dispersion span 0.24 eV, or 15% of r²SCAN+rVV10's value.", "zero_point_term_to_add_eV": {"r²SCAN+rVV10": -0.01}}, {"quantity": "largest rise", "definition": "Each method's own largest rise from one state to a later one, between the reactants and the products, among the states that it calculated. In r²SCAN+rVV10 it's from the path's start to the saddle.", "eV": {"r²SCAN+rVV10": 0.86, "HSE06-D3(BJ)": 1.07, "rev-vdW-DF2": 0.85, "RPBE": 1.12, "ωB97M-V": 1.14}, "agreement": "The slab's 4 methods with dispersion span 0.29 eV, or 34% of r²SCAN+rVV10's value.", "zero_point_term_to_add_eV": {"r²SCAN+rVV10": -0.05}}, {"quantity": "adsorption energy", "definition": "The energy of the path's start less that of the reactants apart. It's negative where the gas binds, before it reacts. Only places near the reacting sites were searched.", "eV": {"r²SCAN+rVV10": -0.42, "HSE06-D3(BJ)": -0.36, "rev-vdW-DF2": -0.3, "RPBE": 0.04, "ωB97M-V": -0.43}, "agreement": "The slab's 4 methods with dispersion agree on the sign, and span 0.13 eV, or 31% of r²SCAN+rVV10's value. RPBE, without dispersion, has the opposite sign to r²SCAN+rVV10.", "zero_point_term_to_add_eV": {"r²SCAN+rVV10": 0.02}}, {"quantity": "reaction energy", "definition": "The energy of the path's end less that of the reactants apart. It's negative where the step releases energy. The product is the minimum in which this path ends, and may not be the lowest.", "eV": {"r²SCAN+rVV10": -1.1, "HSE06-D3(BJ)": -1.02, "rev-vdW-DF2": -0.99, "RPBE": -0.56, "ωB97M-V": -1.07}, "agreement": "The slab's 4 methods with dispersion agree on the sign, and span 0.11 eV, or 10% of r²SCAN+rVV10's value. RPBE, without dispersion, has the same sign as r²SCAN+rVV10.", "zero_point_term_to_add_eV": {"r²SCAN+rVV10": -0.02}}, {"quantity": "reaction energy to the lowest product found", "definition": "The energy of the same bond's splitting, to the lowest product of a separate search over sites and conformers, which a learned potential proposed and DFT relaxed. No path to that product was calculated. This case's series take this value. In it C61 is bonded to H63, H62, F65 and P55; F64 is bonded to In49.", "eV": {"r²SCAN+rVV10": -1.25, "HSE06-D3(BJ)": -1.15, "rev-vdW-DF2": -1.1, "RPBE": -0.66, "ωB97M-V": -1.26}, "agreement": "The slab's 4 methods with dispersion agree on the sign, and span 0.16 eV, or 13% of r²SCAN+rVV10's value. RPBE, without dispersion, has the same sign as r²SCAN+rVV10."}], "rate_constants": {"about": "log₁₀ of rates in s⁻¹ over one saddle at one site, by harmonic transition-state theory. Each takes its method's energies, and r²SCAN+rVV10's quantum vibrations of the atoms that the zero-point terms cover, with those under 50 cm⁻¹ raised to that. The spread is that of the methods with dispersion. It isn't the whole error, since tunnelling, other paths, anharmonic motion and the other atoms' entropy are left out. None is given where a barrier is too low for the theory, or from a molecule that the method binds by under 3kT. They haven't been checked against measurements, and aren't rates of growth or etching.", "tables": [{"of": "From the gas over the saddle. It's for a free site and an ideal gas at 1 Torr, and holds while adsorbed molecules mostly desorb again. None is given where they would mostly fill the site.", "rates": [{"celsius": 25, "log10_per_second": {"r²SCAN+rVV10": -6.2, "HSE06-D3(BJ)": -10.7, "rev-vdW-DF2": -8.0, "RPBE": -17.6, "ωB97M-V": -10.7}, "spread_in_decades": 4.5}, {"celsius": 250, "log10_per_second": {"r²SCAN+rVV10": -2.8, "HSE06-D3(BJ)": -5.4, "rev-vdW-DF2": -3.9, "RPBE": -9.3, "ωB97M-V": -5.4}, "spread_in_decades": 2.6}, {"celsius": 600, "log10_per_second": {"r²SCAN+rVV10": -0.8, "HSE06-D3(BJ)": -2.3, "rev-vdW-DF2": -1.4, "RPBE": -4.7, "ωB97M-V": -2.3}, "spread_in_decades": 1.5}]}, {"of": "From the path's start over the saddle. The molecule can desorb instead, so this doesn't rank gases by how readily they react.", "rates": [{"celsius": 25, "log10_per_second": {"r²SCAN+rVV10": -2.2, "HSE06-D3(BJ)": -5.8, "rev-vdW-DF2": -2.0, "RPBE": null, "ωB97M-V": -6.8}, "spread_in_decades": 4.8}, {"celsius": 250, "log10_per_second": {"r²SCAN+rVV10": 3.8, "HSE06-D3(BJ)": 1.7, "rev-vdW-DF2": 3.8, "RPBE": null, "ωB97M-V": 1.1}, "spread_in_decades": 2.7}, {"celsius": 600, "log10_per_second": {"r²SCAN+rVV10": 7.0, "HSE06-D3(BJ)": 5.8, "rev-vdW-DF2": 7.0, "RPBE": null, "ωB97M-V": 5.4}, "spread_in_decades": 1.6}]}, {"of": "Backwards from the path's end over the saddle.", "rates": [{"celsius": 25, "log10_per_second": {"r²SCAN+rVV10": -13.8, "HSE06-D3(BJ)": -17.0, "rev-vdW-DF2": -13.7, "RPBE": -16.0, "ωB97M-V": -17.8}, "spread_in_decades": 4.1}, {"celsius": 250, "log10_per_second": {"r²SCAN+rVV10": -2.6, "HSE06-D3(BJ)": -4.3, "rev-vdW-DF2": -2.5, "RPBE": -3.8, "ωB97M-V": -4.8}, "spread_in_decades": 2.3}, {"celsius": 600, "log10_per_second": {"r²SCAN+rVV10": 3.5, "HSE06-D3(BJ)": 2.4, "rev-vdW-DF2": 3.5, "RPBE": 2.7, "ωB97M-V": 2.1}, "spread_in_decades": 1.4}]}]}, "states": {"about": "All of these are r²SCAN+rVV10's, unless a key names another method. An atom's number is its place in the cell, and a bonded neighbour is any atom within about 1.3 times the sum of the covalent radii, which at a saddle can be a mere contact. Energies count from the surface before the step, with any arriving gas far away. An imaginary wavenumber is from DFT's curvature along a direction that the optimiser's model gave, so its size is a lower limit. Stiff vibrations are the harmonic ones above 1300 cm⁻¹, of the atoms around the reacting bonds alone. A slab's gap and edges are those of the whole thin slab at its k-points, surface states and underside included, so they aren't the material's own. Those points omit Γ, so they can overstate even the slab's gap, and serve only to compare states. Where a molecule has no bound empty level, its LUMO is a state of its box. The dipole is the whole cell's, and is positive where its positive end is on top.", "in_order": [{"state": "the surface before the step", "is": "a minimum", "bonded_neighbours_Å": {"In49": "P59 2.51, P55 2.51, P43 2.52", "P56": "In52 2.51, In50 2.51, In39 2.56"}, "bader_charges_e": {"In49": 0.87, "P56": -0.82}, "gap_eV": {"r²SCAN+rVV10": 1.87, "HSE06-D3(BJ)": 2.25}, "band_edges_from_the_vacuum_eV": {"r²SCAN+rVV10": {"highest_filled": -5.66, "lowest_empty": -3.79}, "HSE06-D3(BJ)": {"highest_filled": -5.86, "lowest_empty": -3.61}}, "dipole_e_Å": 0.0}, {"state": "the arriving gas", "is": "a molecule of CH₂F₂", "lengths_Å": {"F64–C61": 1.36}, "stiff_vibrations_per_cm": [1451, 1527, 3032, 3103], "bonded_neighbours_Å": {"C61": "H63 1.09, H62 1.09, F64 1.36, F65 1.36", "F64": "C61 1.36"}, "bader_charges_e": {"C61": 1.25, "F64": -0.67}, "homo_lumo_gap_eV": {"r²SCAN+rVV10": 8.46, "HSE06-D3(BJ)": 9.2}}, {"state": "the path's start", "is": "a minimum", "energy_eV": -0.42, "lengths_Å": {"F64–C61": 1.4, "In49–F64": 2.5, "P56–C61": 3.67}, "stiff_vibrations_per_cm": [1439, 1508, 3061, 3150], "bonded_neighbours_Å": {"In49": "F64 2.50, P59 2.51, P55 2.52, P43 2.53", "P56": "In50 2.51, In52 2.51, In39 2.57", "C61": "H63 1.09, H62 1.09, F65 1.35, F64 1.40", "F64": "C61 1.40, In49 2.50"}, "bader_charges_e": {"In49": 0.97, "P56": -0.87, "C61": 1.19, "F64": -0.7, "sum over the atoms from the gas": -0.03}, "gap_eV": {"r²SCAN+rVV10": 1.88, "HSE06-D3(BJ)": 2.26}, "dipole_e_Å": 0.1}, {"state": "the saddle", "is": "a saddle", "energy_eV": 0.45, "lengths_Å": {"F64–C61": 1.89, "In49–F64": 2.13, "P56–C61": 2.55}, "imaginary_wavenumber_per_cm": 471, "stiff_vibrations_per_cm": [1457, 3125, 3303], "bonded_neighbours_Å": {"In49": "F64 2.13, P59 2.52, P55 2.54, P43 2.59", "P56": "In50 2.52, In52 2.53, In39 2.60", "C61": "H62 1.08, H63 1.08, F65 1.30", "F64": "In49 2.13"}, "bader_charges_e": {"In49": 1.11, "P56": -0.83, "C61": 0.86, "F64": -0.68, "sum over the atoms from the gas": -0.25}, "gap_eV": {"r²SCAN+rVV10": 1.88, "HSE06-D3(BJ)": 2.26}, "dipole_e_Å": -0.11}, {"state": "the path's end", "is": "a minimum", "energy_eV": -1.1, "lengths_Å": {"F64–C61": 3.04, "In49–F64": 2.01, "P56–C61": 1.86}, "stiff_vibrations_per_cm": [1330, 1465, 3004, 3075], "bonded_neighbours_Å": {"In49": "F64 2.01, P59 2.55, P55 2.56, P43 2.58", "P56": "C61 1.86, In52 2.56, In50 2.56, In39 2.61", "C61": "H63 1.09, H62 1.09, F65 1.39, P56 1.86", "F64": "In49 2.01"}, "bader_charges_e": {"In49": 1.21, "P56": -0.17, "C61": 0.07, "F64": -0.78, "sum over the atoms from the gas": -1.18}, "gap_eV": {"r²SCAN+rVV10": 1.85, "HSE06-D3(BJ)": 2.26}, "dipole_e_Å": -0.31}]}, "structures": {"about": "Positions in Å of the reacting groups and the atoms that hold them, with the vacuum along +z. The minima and saddles are r²SCAN+rVV10's. The slab is periodic in its plane, so two bonded atoms may be printed a cell apart.", "the path's start": "In39 6.24 -2.95 12.54; P43 4.16 -1.47 12.46; In49 4.15 0.38 14.18; In50 4.15 -5.49 14.11; In52 8.34 -5.48 14.12; P55 6.24 1.64 14.79; P56 6.24 -4.25 14.76; P59 2.08 1.67 14.78; C61 4.87 -1.72 17.03; H62 5.87 -1.65 16.61; H63 4.56 -2.72 17.30; F64 3.97 -1.28 16.05; F65 4.74 -0.88 18.08", "the saddle": "In39 6.21 -2.95 12.48; P43 4.17 -1.42 12.55; In49 4.14 0.37 14.42; In50 4.09 -5.58 14.07; In52 8.42 -5.52 14.12; P55 6.26 1.71 14.79; P56 6.22 -4.38 14.65; P59 2.05 1.73 14.80; C61 5.21 -2.41 15.93; H62 6.01 -1.83 15.50; H63 4.35 -2.79 15.41; F64 4.21 -0.83 16.17; F65 5.34 -2.74 17.17", "the path's end": "In39 6.20 -2.84 12.40; P43 4.14 -1.40 12.48; In49 4.17 0.22 14.49; In50 3.94 -5.59 14.13; In52 8.52 -5.61 14.08; P55 6.23 1.69 14.82; P56 6.24 -4.50 14.42; P59 2.10 1.67 14.81; C61 6.35 -3.48 15.98; H62 7.22 -2.82 15.92; H63 5.44 -2.89 16.12; F64 4.27 -1.26 15.85; F65 6.53 -4.34 17.06"}, "run_times": ["search for the step's paths with the learned potential PET-MAD and D3(BJ) (65 atoms): 468 s on 16 vCPUs (Intel Xeon).", "starts for a second search with the learned potential PET-MAD and D3(BJ) (65 atoms): 165 s on 8 vCPUs (AMD EPYC).", "searches for saddles and their ends with a learned potential, and not DFT (65 atoms): 54 s on one shared H100.", "single points on a second search's paths with the learned potential PET-MAD and D3(BJ) (65 atoms): 28 s on 4 vCPUs (Intel Xeon).", "r²SCAN+rVV10 relaxation, with the learned potential PET-MAD choosing the steps, 7 runs (60 to 65 atoms): 49 to 247 s each on 16 vCPUs (AMD EPYC, AMD EPYC 9755).", "r²SCAN+rVV10 single point, with a search for lower electronic states, 10 runs (60 to 65 atoms): 73 to 235 s each on 16 vCPUs (AMD EPYC, AMD EPYC 9755, Intel Xeon).", "r²SCAN+rVV10 relaxation of a molecule in the DFT code, with the learned potential PET-MAD choosing the steps (5 atoms): 29 s on 8 vCPUs (AMD EPYC).", "r²SCAN+rVV10 single point of a molecule in the DFT code, with a search for lower electronic states (5 atoms): 26 s on 8 vCPUs (AMD EPYC).", "r²SCAN+rVV10 search for saddles and their ends in the DFT code, with the learned potential PET-MAD choosing the steps (65 atoms): 965 s on 16 vCPUs (AMD EPYC).", "rev-vdW-DF2 single point, with a search for lower electronic states, 2 runs (60 to 65 atoms): 58 to 130 s each on 16 vCPUs (AMD EPYC, AMD EPYC 9755).", "RPBE single point, with a search for lower electronic states, 2 runs (60 to 65 atoms): 44 to 115 s each on 16 vCPUs (AMD EPYC, AMD EPYC 9755).", "HSE06-D3(BJ) single point, with a search for lower electronic states, 2 runs (60 to 65 atoms): 26 to 33 s each on one H100.", "ωB97M-V single point, with a search for lower electronic states (65 atoms): 67 s on one H100.", "rev-vdW-DF2 single point of a molecule in the DFT code, with a search for lower electronic states (5 atoms): 11 s on 8 vCPUs (AMD EPYC).", "RPBE single point of a molecule in the DFT code, with a search for lower electronic states (5 atoms): 7 s on 8 vCPUs (AMD EPYC).", "HSE06-D3(BJ) single point of a molecule in the DFT code, with a search for lower electronic states (5 atoms): 12 s on 8 vCPUs (AMD EPYC).", "ωB97M-V single point of a molecule in the DFT code, with a search for lower electronic states (5 atoms): 35 s on 8 vCPUs (AMD EPYC).", "ωB97M-V single point, with a search for lower electronic states (60 atoms): 61 s on one H200.", "rev-vdW-DF2 single points on 3 structures in the DFT code, with a search for lower electronic states (65 atoms): 478 s on 16 vCPUs (Intel Xeon).", "RPBE single points on 3 structures in the DFT code, with a search for lower electronic states (65 atoms): 260 s on 16 vCPUs (Intel Xeon 6975P-C).", "HSE06-D3(BJ) single points on 3 structures in the DFT code, with a search for lower electronic states (65 atoms): 63 s on one H100.", "ωB97M-V single points on 3 structures in the DFT code, with a search for lower electronic states (65 atoms): 214 s on one H100.", "r²SCAN+rVV10 force constants by finite differences in the DFT code, 4 runs (60 to 65 atoms): 472 to 1,149 s each on 16 vCPUs (AMD EPYC).", "r²SCAN+rVV10 force constants by finite differences in the DFT code (5 atoms): 101 s on 8 vCPUs (AMD EPYC)."]}